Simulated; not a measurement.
{"formula": "Sc6Ni2Cu", "space_group": "Immm", "property": "magnetic ground state among collinear orders", "method": {"name": "r²SCAN", "program": "dft", "known_error": "On metals of V to Ni other than oxides and halides in our tests, it told rightly whether a magnet has a net moment or is an antiferromagnet in 82 of 96, made strong magnets' net moments 14% too large on average, and gave moments to 13 of 22 that have no magnetic order. Its competing phases and elements may have used any of our builds. Put on one zero, their energies agreed within 0.13 meV per atom in nine of ten, but about one magnetic run in fifty ended in another state."}, "structure": {"cell": {"a": 8.714, "b": 8.75, "c": 9.032}, "sites": [["Sc", "8l", 0, 0.2029, 0.1721], ["Sc", "8m", 0.3063, 0, 0.2421], ["Sc", "8n", 0.3201, 0.2757, 0], ["Ni", "4e", 0.1511, 0, 0], ["Ni", "4i", 0, 0, 0.3741], ["Cu", "2b", 0, 0.5, 0.5], ["Cu", "2d", 0.5, 0, 0.5]], "relaxed_in": "r²SCAN", "starting_structure": "a calculated one from the Alexandria database"}, "values": {"magnetic_order": "none", "kind_of_order_is_decided_in_this_method": true, "net_moment_μB_per_formula_unit": 0.0}, "ground_state": {"method": "r²SCAN", "program": "dft", "energy_above_hull_meV_per_atom": 29}, "notes_on_the_results": {"notes": ["No lower state came from starting with parallel or opposed spins."]}}